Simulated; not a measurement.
{"formula": "Co2NiSi2", "space_group": "Pmma", "property": "magnetic ground state among collinear orders", "method": {"name": "r²SCAN", "program": "dft", "known_error": "On metals of V to Ni other than oxides and halides in our tests, it told rightly whether a magnet has a net moment or is an antiferromagnet in 82 of 96, made strong magnets' net moments 14% too large on average, and gave moments to 13 of 22 that have no magnetic order. Its competing phases and elements may have used any of our builds. Put on one zero, their energies agreed within 0.13 meV per atom in nine of ten, but about one magnetic run in fifty ended in another state."}, "notes": ["The moments are spins alone, and a site's is that within a sphere whose radius is about 0.4 of its atom's shortest bond.", "A label such as Co1 counts that element's sites, in the structure's order.", "The polarisation is averaged over about 0.1 eV.", "Moments that are too large can reverse the polarisation's sign, as they do in iron.", "r²SCAN puts the magnetic metals Cr, Fe and Co too low in energy beside many of their compounds, so one that has been made can seem unstable, most of all where that element is among its competing phases.", "In our tests r²SCAN made most magnetic metals' net moments too large, a few by over half. A weak moment can be several times too large, and even a large one may not be real."], "caution": "Some of these results are doubtful; see the notes after them.", "values": {"magnetic_order": "ferromagnetic", "kind_of_order_is_decided_in_this_method": true, "net_moment_μB_per_formula_unit": 0.5, "magnetisation_T": 0.1, "site_moments_μB": {"Co1": 0.13, "Co2": 0.37, "Ni": 0.07}, "spin_polarisation_at_fermi_level_percent": 17, "list_of_orders": [{"order": "parallel spins", "energy_meV_per_magnetic_atom": 0}, {"order": "spins opposed in half of the Co2–Co2 pairs at 3.20 Å, none at 3.68 Å, half at 4.92 Å and none at 6.40 Å (0.2 μB on Co)", "energy_meV_per_magnetic_atom": 5.4}, {"order": "spins opposed in half of the Co2–Co2 pairs at 3.20 Å, none at 3.68 Å, half at 4.92 Å and all at 6.40 Å (0.2 μB on Co)", "energy_meV_per_magnetic_atom": 5.4}, {"order": "spins opposed in none of the Co2–Co2 pairs at 3.20 Å, none at 3.68 Å, all at 4.92 Å and all at 6.40 Å (0.2 μB on Co)", "energy_meV_per_magnetic_atom": 11.5}, {"order": "spins opposed in all of the Co2–Co2 pairs at 3.20 Å, none at 3.68 Å, all at 4.92 Å and none at 6.40 Å (0.2 μB on Co)", "energy_meV_per_magnetic_atom": 13.2}]}, "structure": {"cell": {"a": 4.808, "b": 3.676, "c": 6.396}, "sites": [["Co", "2a", 0, 0, 0], ["Co", "2e", 0.25, 0, 0.3353], ["Ni", "2d", 0, 0.5, 0.5], ["Si", "2e", 0.25, 0, 0.6899], ["Si", "2f", 0.25, 0.5, 0.1282]], "relaxed_in": "r²SCAN", "starting_structure": "a calculated one from the Open Quantum Materials Database"}, "ground_state": {"method": "r²SCAN", "program": "dft", "energy_above_hull_meV_per_atom": 89}, "notes_on_the_results": {"notes": ["By their coarse meshes of k-points, the list's energies can be several meV off.", "DFT often gives a metal weak moments that the real one lacks, so this one's may not be real.", "This is the lowest state found from 13 collinear starts. The list's distances and energies, per magnetic atom, are from rougher runs with fewer k-points, on the structure relaxed from parallel spins. With the two compared states relaxed and with the full k-points, the best other state (spins opposed in none of the pairs at 3.20 Å, none at 3.68 Å, all at 4.92 Å and all at 6.40 Å) lies 6.1 meV per magnetic atom higher. The list leaves out further states, from +11.9 up. The atoms that count as magnetic here are half of the Co."]}}